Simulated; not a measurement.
{"formula": "La8NiGa2", "space_group": "C2/m", "property": "relaxed structure and formation energy", "method": {"name": "r²SCAN", "program": "dft", "known_error": "On alloys and other crystals with few anions or none in our tests, it missed measured formation enthalpies by 0.05 eV per atom and volumes by 1.5% on average. Its competing phases and elements may have used any of our builds. Put on one zero, their energies agreed within 0.13 meV per atom in nine of ten, but about one magnetic run in fifty ended in another state."}, "notes": ["A learned potential took the relaxation's first steps, and DFT finished it. No distortion of lower symmetry was looked for, except any that an order of spins or orbitals brings, so the crystal may be unstable against one.", "The hull is built from a list of measured and predicted phases of these elements, in the same method. Most of those were relaxed by a learned potential and then loosely by DFT, which in a few left the potential's cell as it was.", "In our tests the cohesive energies of 22 transition metals missed by 0.4 eV per atom on average, and a compound carries its elements' errors in proportion.", "The states at the Fermi level are averaged over about 0.1 eV.", "A label such as La1 counts that element's sites, in the structure's order.", "The formation energy is relative to double hcp La, ferromagnetic fcc Ni and α-Ga.", "Our list of phases has no other structure of this formula, so none was compared."], "values": {"formation_energy_eV_per_atom": -0.312, "energy_above_hull_meV_per_atom": 24, "cohesive_energy_eV_per_atom": 4.11, "band_gap_eV": 0.0, "states_at_fermi_level_per_eV_per_atom": 0.81, "unenhanced_sommerfeld_coefficient_mJ_per_K2_per_mol_of_atoms": 1.9, "density_g_per_cm3": 6.65, "volume_Å3_per_atom": 29.72, "magnetic_order": "none", "dimensions_of_bonding": 3, "is_polar": false, "nearest_neighbours_Å": {"La–Ni": 2.97, "La–Ga": 3.16}, "neighbours": {"La1": "1 Ni at 3.01 Å, 2 Ga at 3.38 Å and 8 La at 3.40 to 3.86 Å", "La2": "1 Ni at 3.11 Å, 3 Ga (2 at 3.16 and 1 at 3.35 Å) and 7 La at 3.37 to 3.82 Å", "La3": "4 Ga (1 at 3.21, 2 at 3.30 and 1 at 3.77 Å) and 8 La at 3.37 to 3.86 Å", "La4": "2 Ni at 2.97 Å, 6 La at 3.03 to 3.94 Å and 1 Ga at 3.33 Å", "Ni": "8 La (4 at 2.97, 2 at 3.01 and 2 at 3.11 Å) [cube]", "Ga": "10 La at 3.16 to 3.77 Å"}, "lowest_mixture_of_other_formulas": [{"formula": "La3Ga", "space_group": "P2_1/c", "share_of_atoms": 0.636, "formation_energy_eV_per_atom": -0.38, "structure_is_from": "our own calculations"}, {"formula": "La7Ni3", "space_group": "P6_3mc", "share_of_atoms": 0.303, "formation_energy_eV_per_atom": -0.2, "structure_is_from": "the Materials Project"}, {"formula": "La5Ga3", "space_group": "P4/ncc", "share_of_atoms": 0.061, "formation_energy_eV_per_atom": -0.557, "structure_is_from": "the Materials Project"}], "energy_above_that_mixture_meV_per_atom": 24}, "structure": {"cell": {"a": 19.429, "b": 5.113, "c": 6.854, "beta": 106.18}, "sites": [["La", "4i", 0.089, 0, 0.4367], ["La", "4i", 0.1556, 0, 0.9619], ["La", "4i", 0.286, 0, 0.7134], ["La", "4i", 0.4826, 0, 0.2025], ["Ni", "2a", 0, 0, 0], ["Ga", "4i", 0.3211, 0, 0.2831]], "relaxed_in": "r²SCAN", "before_relaxation": {"source": "a calculated one from the Alexandria database", "space_group": "C2/m", "cell": {"a": 19.258, "b": 5.118, "c": 6.923, "beta": 105.45}, "sites": [["La", "4i", 0.09, 0, 0.4465], ["La", "4i", 0.1554, 0, 0.9679], ["La", "4i", 0.289, 0, 0.7046], ["La", "4i", 0.4817, 0, 0.2058], ["Ni", "2a", 0, 0, 0], ["Ga", "4i", 0.3191, 0, 0.2741]]}}, "notes_on_the_results": {"notes": ["No lower state came from starting with parallel spins."]}, "run_times": {"relaxation_and_ground_state": ["The learned potential PET-OMat, first guess at the structure, which DFT may not use (11 atoms): 12 s on 4 vCPUs (AMD EPYC).", "r²SCAN single point, 2 runs (11 atoms): 26 s (135 k-points, light settings) and 40 s (36 k-points, spin-polarised) on 4 vCPUs (AMD EPYC).", "r²SCAN single point, 3 runs (11 atoms): from 16 s (280 k-points) to 19 s (135 k-points, spin-polarised, light settings) on 16 vCPUs (AMD EPYC), summing to 53 s.", "r²SCAN relaxation (11 atoms, 120 k-points, 8 steps): 28 s on 16 vCPUs (AMD EPYC).", "r²SCAN single point with band energies (11 atoms, 144 k-points, bands at 225 k-points): 27 s on 16 vCPUs (AMD EPYC).", "Together these used 34 vCPU-minutes."]}}